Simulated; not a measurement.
{"formula": "CdBeSe2", "space_group": "Cm", "property": "phonon spectrum", "method": {"name": "harmonic phonons by finite displacements in r²SCAN", "program": "The DFT code for the forces and phonopy 4.13 for the dynamical matrices, with our own scripts for the force constants, their interpolation and the sums", "known_error": "In our tests of r²SCAN on insulators without moments, the highest optical frequency at Γ, without any longitudinal shift, was typically 1.3% from the measured one (91 crystals) and the entropy at 298 K 1.2% (62), with nine in ten within about 6 and 4%, but one soft polar mode was 30% too low. Those tests had phonopy's usual interpolation, and not this one, which hasn't been tested against measurement. It's least sure for the softest sound waves, which it can make too stiff or too soft, and so for the displacements, above all in layers, chains or molecules."}, "notes": ["The force constants are from frozen waves at 6 distinct wavevectors, on a superlattice that is at least 7 Å across.", "The LO–TO splitting is from Born charges and ε∞ found by perturbation theory with r²SCAN.", "The optical frequencies at Γ are without the shift of the longitudinal modes.", "On a superlattice under 10 Å across the displacements may be off by 5% or more, since it has few of the long waves on which they rest.", "The sums over the modes are given whether or not the crystal survives to each temperature, and leave out anharmonicity and thermal expansion.", "An instability between the calculated wavevectors could be missed, as could a weak one to a uniform strain.", "The Debye temperature is that of a Debye spectrum with the same mean frequency, and can lie far from the usual one, which rests on the sound waves.", "Wavevectors q are in the reciprocal axes of the conventional cell.", "The remaining notes are on the crystal's structure and ground state.", "The gap in r²SCAN is typically 20 to 30% too narrow, by our tests."], "structure": {"cell": {"a": 13.064, "b": 3.915, "c": 7.059, "beta": 98.6}, "sites": [["Cd", "2a", 0, 0, 0], ["Cd", "2a", 0.2383, 0, 0.7205], ["Be", "2a", 0.4878, 0, 0.471], ["Be", "2a", 0.7481, 0, 0.2425], ["Se", "2a", 0.2039, 0, 0.0798], ["Se", "2a", 0.4415, 0, 0.7605], ["Se", "2a", 0.6611, 0, 0.4945], ["Se", "2a", 0.9221, 0, 0.3238]], "relaxed_in": "r²SCAN", "starting_structure": "a calculated one from the Alexandria database"}, "values": {"has_imaginary_modes": false, "highest_frequency_cm-1": 516, "optical_frequencies_at_gamma_cm-1": [40, 54, 73, 81, 104, 105, 152, 173, 175, 176, 185, 188, 198, 199, 209, 357, 385, 438, 466, 486, 494], "highest_longitudinal_frequency_at_gamma_cm-1": 516, "frequencies_at_zone_boundary_cm-1": {"q = (1, 0, 0)": [35, 39, 44, 44, 59, 72, 72, 99, 127, 137, 173, 177, 179, 185, 192, 196, 200, 205, 351, 391, 455, 466, 509, 512], "q = (1, 0, 1/2)": [39, 46, 54, 57, 74, 81, 90, 105, 134, 144, 153, 162, 172, 177, 189, 190, 215, 216, 348, 390, 454, 458, 497, 513], "q = (0, 0, 1/2)": [40, 42, 49, 51, 74, 87, 95, 107, 113, 123, 154, 173, 176, 177, 192, 200, 215, 218, 354, 383, 437, 464, 491, 513], "q = (1/2, 1/2, 1/2)": [45, 53, 53, 64, 71, 81, 124, 136, 154, 168, 177, 185, 189, 192, 192, 199, 205, 208, 376, 394, 428, 443, 484, 496], "q = (1/2, 1/2, 0)": [48, 57, 71, 78, 79, 90, 129, 136, 153, 168, 169, 175, 184, 187, 191, 196, 214, 218, 375, 391, 426, 430, 480, 487]}, "dispersion_cm-1": {"(ζ, 0, 0)": {"ζ = 0": [0, 0, 0, 40, 54, 73, 81, 105, 110, 152, 175, 175, 176, 185, 188, 199, 206, 210, 357, 385, 453, 468, 494, 510], "ζ = 1/4*": [13, 14, 30, 40, 54, 73, 78, 104, 108, 154, 174, 177, 177, 184, 189, 195, 206, 210, 356, 386, 454, 467, 496, 511], "ζ = 1/2*": [25, 27, 39, 49, 58, 71, 73, 103, 106, 154, 174, 178, 180, 183, 189, 192, 203, 210, 354, 388, 455, 466, 501, 512], "ζ = 3/4*": [32, 38, 39, 48, 62, 71, 72, 100, 114, 148, 173, 177, 178, 185, 189, 195, 200, 207, 352, 390, 455, 466, 506, 512], "ζ = 1": [35, 39, 44, 44, 59, 72, 72, 99, 127, 137, 173, 177, 179, 185, 192, 196, 200, 205, 351, 391, 455, 466, 509, 512]}, "(0, ζ, 0)": {"ζ = 0": [0, 0, 0, 40, 54, 78, 81, 104, 105, 152, 173, 176, 184, 185, 188, 198, 199, 209, 362, 435, 438, 466, 486, 494], "ζ = 1/4*": [37, 53, 59, 62, 71, 80, 109, 120, 134, 157, 170, 175, 182, 190, 194, 202, 203, 205, 380, 422, 433, 442, 477, 485], "ζ = 1/2*": [47, 57, 70, 76, 83, 92, 126, 137, 152, 169, 171, 175, 184, 186, 191, 196, 213, 219, 374, 393, 425, 429, 481, 487], "ζ = 3/4*": [45, 54, 57, 65, 70, 78, 116, 129, 138, 148, 171, 175, 181, 186, 193, 194, 203, 209, 369, 407, 425, 460, 483, 497], "ζ = 1": [35, 39, 44, 44, 59, 72, 72, 99, 127, 137, 173, 177, 179, 185, 192, 196, 200, 205, 351, 391, 455, 466, 509, 512]}, "(0, 0, ζ)": {"ζ = 0": [0, 0, 0, 40, 54, 73, 82, 104, 105, 160, 173, 175, 176, 186, 191, 198, 203, 213, 357, 385, 438, 480, 488, 513], "ζ = 1/8*": [14, 14, 28, 40, 58, 74, 81, 105, 106, 155, 175, 175, 176, 181, 190, 199, 207, 213, 356, 385, 438, 478, 488, 513], "ζ = 1/4*": [26, 28, 42, 53, 63, 74, 83, 106, 108, 144, 168, 174, 176, 183, 185, 203, 210, 215, 355, 384, 437, 472, 489, 513], "ζ = 3/8*": [35, 40, 43, 58, 74, 78, 90, 107, 111, 131, 159, 173, 176, 179, 189, 202, 214, 217, 355, 384, 437, 467, 491, 513], "ζ = 1/2": [40, 42, 49, 51, 74, 87, 95, 107, 113, 123, 154, 173, 176, 177, 192, 200, 215, 218, 354, 383, 437, 464, 491, 513]}}, "density_of_states": {"bin_width_cm-1": 40, "percent_of_modes": [2, 20, 9, 10, 26, 8, 0, 0, 1, 5, 6, 5, 7]}, "mean_frequency_cm-1": 210, "mean_frequency_by_element_cm-1": {"Cd": 104, "Be": 423, "Se": 156}, "debye_temperature_of_the_mean_frequency_K": 403, "widest_gap_cm-1": 129, "branch_groups": [{"branches": 18, "range_cm-1": [0, 219], "kinetic_energy_percent": {"Se": 65, "Cd": 33}}, {"branches": 6, "range_cm-1": [348, 516], "kinetic_energy_percent": {"Be": 95}}], "zero_point_energy_meV_per_atom": 39.0, "vibrational_free_energy_meV_per_atom": {"50 K": 38, "100 K": 34, "200 K": 15, "298 K": -14, "600 K": -144, "1000 K": -374}, "vibrational_entropy_J_per_K_mol_atoms": {"50 K": 4.6, "100 K": 12.0, "200 K": 24.0, "298 K": 32.4, "600 K": 48.8, "1000 K": 61.3}, "isochoric_heat_capacity_J_per_K_mol_atoms": {"50 K": 7.5, "100 K": 14.1, "200 K": 20.0, "298 K": 22.3, "600 K": 24.2, "1000 K": 24.7}, "isochoric_specific_heat_at_298_K_J_per_g_K": 0.319, "mean_on_site_force_constant_N_per_m": {"Cd": 98, "Be": 99, "Se": 136}, "rms_displacement_along_one_axis_at_298_K_Å": {"Cd": 0.122, "Be": 0.108, "Se": 0.098}, "rms_displacement_along_one_axis_at_0_K_Å": {"Cd": 0.045, "Be": 0.071, "Se": 0.042}, "rms_displacement_by_axis_at_298_K_Å": {"Cd": {"a": 0.126, "b": 0.127, "c": 0.113}, "Be": {"a": 0.104, "b": 0.112, "c": 0.107}, "Se": {"a": 0.098, "b": 0.101, "c": 0.094}}}, "ground_state": {"method": "r²SCAN", "program": "dft", "energy_above_hull_meV_per_atom": 55, "magnetic_order": "none"}, "notes_on_the_results": {"notes": ["For the interpolation, each force constant, apart from the dipoles' part, which is summed by Ewald's method, is shared among its pair's periodic images, with weights that fall as the seventh power of their distance, and the shares are then adjusted to meet Born and Huang's conditions of rotational invariance and zero stress. That leaves the modes at the superlattice's own wavevectors as they were calculated.", "The zone's boundary is listed only where a wave doubles the cell. The softest mode there has 63% of its kinetic energy on Cd and 36% on Se, and moves the atoms mostly along b. Cd moves furthest.", "The dispersion's lines are in the reciprocal axes of the conventional cell, and run from Γ up to the wave that doubles the primitive cell. A point with * is interpolated, which is least sure for the lowest branches, and can make a real mode imaginary, or an imaginary one real. At ζ = 0 the longitudinal modes have their shift for that direction. On a superlattice under 10 Å across, a low mode with * can be off by half or more, as one was in our test of HfVGe."]}, "run_times": {"this_property": ["r²SCAN single point, 33 runs (8 atoms, 128 k-points): 17 to 29 s each on 4 vCPUs (AMD EPYC), summing to 11 min.", "r²SCAN single point, 98 runs (16 atoms, 64 k-points): 10 to 38 s each on 16 vCPUs, summing to 24 min.", "r²SCAN DFPT permittivity and Born charges with their ground state (8 atoms, 80 k-points, 270-point k-mesh for the density and further k-points of its own for the field's response): 53 s on 16 vCPUs (AMD EPYC).", "phonopy, phonon spectrum and thermal properties from given force constants (8 atoms): 2 s on 4 vCPUs (AMD EPYC).", "phonopy, phonon spectrum and thermal properties from given force constants (8 atoms): 16 s on 1 vCPU (Intel Xeon).", "phonopy, phonon density of states from given force constants (8 atoms): 7 s on 1 vCPU (Intel Xeon).", "phonopy, phonon dispersion from given force constants (8 atoms): 1 s on 1 vCPU (Intel Xeon).", "Together these used 7.5 vCPU-hours."]}}